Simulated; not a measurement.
{"formula": "Ba3As2O", "space_group": "Pbam", "property": "band gap under pressure", "method": {"name": "r²SCAN+rVV10, from cells of slightly less and more volume with the shape and atoms relaxed, at 0 K", "program": "dft", "known_error": "In our tests of r²SCAN on nine mostly stiff crystals without moments, the gap's dE/d ln V was on average 1.0 eV from the measured one and its dE/dP 7 meV per GPa, though a soft crystal's error per GPa can be many times that."}, "caution": "Some of these results are doubtful; see the notes after them.", "structure": {"cell": {"a": 11.675, "b": 11.767, "c": 5.001}, "sites": [["Ba", "4g", 0.0178, 0.1754, 0], ["Ba", "4g", 0.1798, 0.5063, 0], ["Ba", "4h", 0.2415, 0.7453, 0.5], ["As", "4h", 0.0131, 0.3953, 0.5], ["As", "4h", 0.1054, 0.9887, 0.5], ["O", "4g", 0.2359, 0.2099, 0]], "relaxed_in": "r²SCAN+rVV10", "starting_structure": "a guess, made by putting other elements into another crystal's structure, and relaxing or resizing it with learned potentials"}, "values": {"gap_slope_with_pressure_meV_per_GPa": null, "gap_slope_with_log_volume_eV": null, "least_direct_gap_slope_with_log_volume_eV": null, "hydrostatic_bulk_modulus_GPa": 38.5}, "ground_state": {"method": "r²SCAN+rVV10", "program": "dft", "energy_above_hull_meV_per_atom": 0, "band_gap_eV": 0.69, "magnetic_order": "none"}, "notes_on_the_results": {"notes": ["With 2% less and more volume (steps of 0.02 in ln V), and the shape and atoms relaxed, the pressure changes by +0.79 and −0.76 GPa, which is a bulk modulus of 38.5 GPa. Each 1% of volume changes a by 0.39%, b by 0.48% and c by 0.13%.", "The r²SCAN+rVV10 gap changes by −30 meV when squeezed and by +44 meV when stretched. Those make no single slope. The squeezed side alone gives a dE/d ln V of 1.51 eV and the stretched side 2.18, and neither counts as a result.", "The least direct gap changes by −45 meV when squeezed and by +69 meV when stretched. Those make no single slope. The squeezed side alone gives a dE/d ln V of 2.27 eV and the stretched side 3.47, and neither counts as a result.", "The remaining notes are on the crystal's structure and ground state.", "At its size, the gap in r²SCAN+rVV10 is typically 20 to 40% too narrow, by our tests, and can be under half the real one."]}, "run_times": {"this_property": ["r²SCAN+rVV10 relaxation in a fixed cell, 6 runs (24 atoms, 72 k-points): from 26 s (5 steps) to 60 s (7 steps) on 16 vCPUs (AMD EPYC), summing to 4.3 min.", "r²SCAN+rVV10 single point with band energies, 3 runs (24 atoms, 32 k-points): from 9 s (bands at 16 k-points) to 18 s (bands at 32 k-points) on 16 vCPUs (AMD EPYC), summing to 41 s.", "Together these used 79 vCPU-minutes."]}}